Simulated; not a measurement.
{"formula": "Co2Ir", "space_group": "C2/m", "property": "Bader charges", "method": {"name": "r²SCAN, with Bader's analysis of the density", "program": "our DFT code", "known_error": "In our tests on over 100 crystals, our DFT code's and VASP's mean charges of an element differed by 0.01 e in the median, and by about 0.3 e at most, in perchlorates, where our DFT code's match a calculation with all the electrons."}, "notes": ["Sites are numbered by element in the order of the structure's list, and are given only where an element's atoms differ by 0.05 e or more.", "A Bader charge is not an oxidation state: in a salt it's usually smaller, and in an alloy it also counts how the atoms share the space.", "Our own script averages the atoms' charges, and gives any maximum of the density on a bond between two like atoms of a non-metal or metalloid to those atoms.", "Electrons between the atoms, as in an electride, count as an atom's unless the density has a maximum there.", "The values leave out spin–orbit coupling.", "The remaining notes are on the crystal's structure and ground state.", "r²SCAN puts the magnetic metals Cr, Fe and Co too low in energy beside many of their compounds, so one that has been made can seem unstable, most of all where that element is among its competing phases.", "r²SCAN can give a metal moments that are too large, or that the real one lacks, and can choose the wrong order."], "values": {"mean_charges_e": {"Co": 0.26, "Ir": -0.52}, "charges_of_unlike_sites_e": {"Co1": 0.3, "Co2": 0.22}, "mean_basin_volumes_Å3": {"Co": 10.3, "Ir": 15.9}}, "structure": {"cell": {"a": 9.321, "b": 2.661, "c": 6.126, "beta": 106.24}, "sites": [["Co", "4i", 0.0285, 0, 0.2765], ["Co", "4i", 0.3602, 0, 0.9695], ["Ir", "4i", 0.3154, 0, 0.3668]], "relaxed_in": "r²SCAN", "starting_structure": "a calculated one from the Alexandria database"}, "ground_state": {"method": "r²SCAN", "program": "our DFT code", "energy_above_hull_meV_per_atom": 19, "magnetic_order": "ferromagnetic"}, "run_times": {"this_property": ["Our DFT code, r²SCAN single point with Bader charges (6 atoms, 1,152 k-points, spin-polarised): 41 s on 16 vCPUs (AMD EPYC)."]}}